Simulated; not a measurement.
{"formula": "V3O5", "space_group": "P2/c", "property": "phonon spectrum", "method": {"name": "harmonic phonons by finite displacements in r²SCAN+U", "program": "The DFT code for the forces and phonopy 4.13 for the interpolation, with our own scripts for the force constants and sums", "known_error": "In our tests of r²SCAN on magnetic insulators, mostly with a U, the highest optical frequency at Γ, without any longitudinal shift, was typically 1% from the measured one and at worst 35% (17 crystals), and the entropy, which lacks the spins' part, up to 22% too low (4)."}, "notes": ["The force constants are from frozen waves at 8 distinct wavevectors, on a superlattice that is at least 10 Å across.", "The LO–TO splitting is from Born charges and ε∞ found by perturbation theory with PBEsol+U, on the crystal as relaxed in PBEsol+U, with a U of 2.4 eV on V, so the longitudinal modes and the highest frequency are less sure than the rest.", "The sums over the modes are given whether or not the crystal survives to each temperature, and leave out anharmonicity, thermal expansion and the spins' part.", "An instability between the calculated wavevectors could be missed, as could a weak one to a uniform strain.", "The Debye temperature is that of a Debye spectrum with the same mean frequency, and can lie far from the usual one, which rests on the sound waves.", "The dispersion's lines are in the reciprocal axes of the conventional cell, and run from Γ up to the wave that doubles the primitive cell. A point with * is interpolated, which is least sure for the lowest branches, and can make a real mode imaginary. At ζ = 0 the longitudinal modes have their shift for that direction. Only the lowest and the highest modes are listed, and … stands for the rest.", "Wavevectors q are in the reciprocal axes of the conventional cell.", "The remaining notes are on the crystal's structure and ground state.", "In our tests on oxides, the gap in r²SCAN with a U missed measured ones by 0.5 eV on average, and was about as often too wide as too narrow.", "r²SCAN+U can choose the wrong magnetic order, or give one to a crystal that really has none."], "structure": {"cell": {"a": 9.862, "b": 5.083, "c": 6.96, "beta": 109.14}, "sites": [["V", "2a", 0, 0, 0], ["V", "2b", 0.5, 0.5, 0], ["V", "4g", 0.1301, 0.495, 0.4082], ["V", "4g", 0.3662, 0.0032, 0.0916], ["O", "2e", 0, 0.1853, 0.25], ["O", "2f", 0.5, 0.2951, 0.25], ["O", "4g", 0.0781, 0.3413, 0.6357], ["O", "4g", 0.1992, 0.15, 0.0345], ["O", "4g", 0.3142, 0.3404, 0.4777], ["O", "4g", 0.4181, 0.1509, 0.863]], "relaxed_in": "r²SCAN+U (U = 1 eV on V)", "starting_structure": "a measured one from the Crystallography Open Database"}, "values": {"has_imaginary_modes": false, "highest_frequency_cm-1": 750, "optical_frequencies_at_gamma_cm-1": [94, 133, 148, 157, 158, 178, 188, 188, 194, 199, 203, 203, 223, 230, 232, 235, 243, 246, 246, 261, 269, 274, 275, 288, 292, 293, 299, 307, 308, 311, 313, 317, 322, 324, 334, 335, 338, 340, 342, 345, 356, 360, 363, 365, 373, 375, 381, 387, 391, 404, 405, 414, 416, 421, 425, 429, 432, 440, 448, 455, 467, 467, 477, 481, 481, 491, 491, 494, 496, 504, 509, 521, 539, 546, 549, 552, 562, 563, 572, 582, 582, 582, 600, 606, 627, 629, 638, 659, 665, 694, 706, 723, 745], "frequencies_at_zone_boundary_cm-1": {"q = (1/2, 0, 0)": [62, 64, 74, 79, 148, 151, 153, 161, 164, 168, 190, 199, 202, 204, 206, 209, 218, 220, 232, 242, 249, 249, 259, 262, 264, 279, 288, 298, 300, 301, 304, 311, 312, 313, 316, 323, 330, 333, 336, 337, 339, 342, 361, 361, 364, 366, 370, 374, 378, 381, 390, 393, 408, 412, 416, 417, 418, 422, 433, 435, 448, 453, 457, 463, 474, 481, 481, 483, 487, 494, 499, 504, 508, 519, 537, 543, 543, 550, 552, 562, 563, 566, 581, 582, 591, 600, 617, 628, 629, 651, 651, 661, 699, 727, 737, 750], "q = (0, 0, 1/2)": [100, 100, 110, 110, 151, 151, 162, 162, 177, 177, 196, 196, 201, 201, 204, 204, 224, 224, 240, 240, 257, 257, 264, 264, 270, 270, 282, 282, 295, 295, 302, 302, 312, 312, 325, 325, 327, 327, 333, 333, 356, 356, 360, 360, 368, 368, 376, 376, 384, 384, 391, 391, 399, 399, 411, 411, 417, 417, 426, 426, 440, 440, 454, 454, 467, 467, 472, 472, 492, 492, 500, 500, 518, 518, 529, 529, 540, 540, 555, 555, 575, 575, 593, 593, 617, 617, 632, 632, 648, 648, 659, 659, 706, 706, 736, 736], "q = (1/2, 0, 1/2)": [108, 108, 113, 113, 141, 141, 150, 150, 188, 188, 193, 193, 201, 201, 211, 211, 228, 228, 236, 236, 254, 254, 273, 273, 279, 279, 285, 285, 288, 288, 295, 295, 308, 308, 314, 314, 317, 317, 344, 344, 357, 357, 364, 364, 370, 370, 376, 376, 378, 378, 397, 397, 409, 409, 412, 412, 423, 423, 425, 425, 436, 436, 452, 452, 468, 468, 472, 472, 489, 489, 501, 501, 517, 517, 527, 527, 540, 540, 561, 561, 577, 577, 584, 584, 618, 618, 634, 634, 646, 646, 652, 652, 713, 713, 736, 736], "q = (0, 1/2, 0)": [117, 132, 134, 141, 156, 161, 172, 175, 181, 183, 187, 189, 194, 198, 204, 206, 215, 217, 224, 224, 244, 245, 253, 254, 254, 265, 267, 270, 279, 284, 297, 301, 304, 307, 315, 320, 331, 331, 334, 340, 349, 355, 356, 360, 360, 364, 371, 374, 374, 383, 387, 391, 395, 407, 413, 416, 422, 432, 442, 444, 447, 453, 457, 465, 467, 468, 472, 487, 488, 492, 495, 502, 516, 520, 524, 525, 528, 534, 556, 569, 572, 580, 585, 596, 611, 615, 623, 634, 640, 642, 659, 661, 694, 714, 716, 726], "q = (1/2, 1/2, 0)": [131, 137, 141, 150, 153, 161, 164, 167, 170, 173, 180, 185, 200, 205, 205, 213, 214, 214, 229, 230, 233, 236, 263, 264, 264, 270, 272, 278, 286, 288, 290, 293, 296, 310, 318, 318, 320, 320, 329, 338, 341, 345, 346, 359, 360, 367, 377, 378, 390, 394, 398, 399, 407, 408, 411, 412, 413, 418, 433, 444, 448, 453, 458, 462, 466, 466, 477, 480, 491, 494, 504, 507, 513, 516, 520, 521, 531, 539, 551, 566, 578, 585, 588, 596, 596, 619, 631, 632, 634, 646, 654, 659, 709, 711, 717, 722], "q = (1/2, 1/2, 1/2)": [143, 143, 159, 159, 169, 169, 175, 175, 181, 181, 187, 187, 199, 199, 204, 204, 215, 215, 224, 224, 250, 250, 267, 267, 273, 273, 279, 279, 283, 283, 292, 292, 301, 301, 306, 306, 330, 330, 339, 339, 348, 348, 350, 350, 364, 364, 383, 383, 386, 386, 393, 393, 399, 399, 407, 407, 428, 428, 430, 430, 442, 442, 450, 450, 467, 467, 481, 481, 492, 492, 495, 495, 505, 505, 519, 519, 554, 554, 564, 564, 568, 568, 573, 573, 631, 631, 636, 636, 645, 645, 661, 661, 704, 704, 722, 722], "q = (0, 1/2, 1/2)": [145, 145, 156, 156, 166, 166, 167, 167, 179, 179, 194, 194, 204, 204, 209, 209, 218, 218, 240, 240, 246, 246, 254, 254, 266, 266, 272, 272, 281, 281, 286, 286, 304, 304, 318, 318, 336, 336, 341, 341, 347, 347, 351, 351, 363, 363, 376, 376, 384, 384, 388, 388, 394, 394, 416, 416, 423, 423, 438, 438, 441, 441, 447, 447, 467, 467, 483, 483, 488, 488, 499, 499, 501, 501, 522, 522, 553, 553, 560, 560, 571, 571, 582, 582, 625, 625, 639, 639, 643, 643, 658, 658, 705, 705, 721, 721]}, "dispersion_cm-1": {"(ζ, 0, 0)": {"ζ = 0": [0, 0, 0, 94, 133, 148, 157, 158, 178, 188, 188, 194, 199, 203, 203, 223, 230, "…", 665, 706, 723, 737, 745], "ζ = 1/4*": [33, 39, 78, 85, 111, 152, 154, 171, 179, 179, 189, 193, 199, 203, 214, "…", 664, 702, 725, 737, 747], "ζ = 1/2": [62, 64, 74, 79, 148, 151, 153, 161, 164, 168, 190, 199, 202, 204, 206, "…", 661, 699, 727, 737, 750]}, "(0, ζ, 0)": {"ζ = 0": [0, 0, 0, 94, 133, 147, 157, 160, 178, 188, 188, 197, 199, 203, 203, 223, 230, "…", 665, 694, 711, 723, 745], "ζ = 1/4*": [68, 76, 116, 140, 145, 162, 163, 172, 175, 179, 182, 188, 194, 196, 206, "…", 661, 694, 712, 719, 736], "ζ = 1/2": [117, 132, 134, 141, 156, 161, 172, 175, 181, 183, 187, 189, 194, 198, 204, "…", 661, 694, 714, 716, 726]}, "(0, 0, ζ)": {"ζ = 0": [0, 0, 0, 94, 133, 148, 157, 158, 178, 188, 189, 194, 199, 203, 203, 223, 230, "…", 665, 701, 706, 723, 745], "ζ = 1/4*": [54, 59, 104, 128, 136, 140, 141, 165, 172, 173, 188, 198, 200, 203, 211, "…", 665, 703, 707, 727, 742], "ζ = 1/2": [100, 100, 110, 110, 151, 151, 162, 162, 177, 177, 196, 196, 201, 201, 204, 204, 224, 224, 240, 240, 257, 257, 264, 264, 270, 270, 282, 282, 295, 295, "…", 632, 632, 648, 648, 659, 659, 706, 706, 736, 736]}}, "density_of_states": {"bin_width_cm-1": 40, "percent_of_modes": [0, 0, 2, 4, 7, 7, 8, 8, 9, 10, 8, 7, 8, 5, 5, 4, 4, 2, 2]}, "mean_frequency_cm-1": 390, "mean_frequency_by_element_cm-1": {"V": 299, "O": 445}, "debye_temperature_of_the_mean_frequency_K": 749, "widest_gap_cm-1": 27, "branch_groups": [{"branches": 92, "range_cm-1": [0, 667], "kinetic_energy_percent": {"O": 62, "V": 38}}, {"branches": 4, "range_cm-1": [694, 750], "kinetic_energy_percent": {"O": 80, "V": 20}}], "zero_point_energy_meV_per_atom": 72.6, "vibrational_free_energy_meV_per_atom": {"50 K": 73, "100 K": 72, "200 K": 66, "298 K": 54, "600 K": -19, "1000 K": -171}, "vibrational_entropy_J_per_K_mol_atoms": {"50 K": 0.4, "100 K": 2.3, "200 K": 8.9, "298 K": 15.4, "600 K": 30.1, "1000 K": 42.2}, "isochoric_heat_capacity_J_per_K_mol_atoms": {"50 K": 1.1, "100 K": 5.4, "200 K": 13.8, "298 K": 18.4, "600 K": 23.0, "1000 K": 24.2}, "isochoric_specific_heat_at_298_K_J_per_g_K": 0.634, "mean_on_site_force_constant_N_per_m": {"V": 323, "O": 208}, "rms_displacement_along_one_axis_at_298_K_Å": {"V": 0.058, "O": 0.07}, "rms_displacement_along_one_axis_at_0_K_Å": {"V": 0.037, "O": 0.053}, "rms_displacement_by_axis_at_298_K_Å": {"V": {"a": 0.058, "b": 0.058, "c": 0.059}, "O": {"a": 0.071, "b": 0.068, "c": 0.072}}}, "measured": ["Measured: standard entropy 163 J/(mol K) (298 K)."], "ground_state": {"method": "r²SCAN+U", "program": "dft", "energy_above_hull_meV_per_atom": 0, "magnetic_order": "ferromagnetic"}, "notes_on_the_results": {"notes": ["The optical frequencies at Γ are without the shift of the longitudinal modes, which takes none above the highest.", "The zone's boundary is listed only where a wave doubles the cell. The softest mode there has 68% of its kinetic energy on V and 32% on O, and moves the atoms mostly along c.", "The forces are those of its calculated ferromagnetic order at 0 K."]}, "run_times": {"this_property": ["r²SCAN+U single point, 233 runs (spin-polarised): from 59 s (32 atoms, 192 k-points) to 9.4 min (64 atoms, 96 k-points) on 16 vCPUs (AMD EPYC), summing to 21 h.", "PBEsol+U single point, 2 runs (32 atoms, 36 k-points, spin-polarised): 33 to 38 s each on 4 vCPUs (AMD EPYC).", "PBEsol+U single point (32 atoms, 144 k-points, spin-polarised): 32 s on 16 vCPUs (AMD EPYC).", "PBEsol+U search for the lowest filling of the orbitals (32 atoms, 8 k-points, spin-polarised, light settings): 3.2 min on 4 vCPUs (AMD EPYC).", "PBEsol+U relaxation, 2 runs (32 atoms, spin-polarised): 28 s (120 k-points, 2 steps) and 61 s (60 k-points, 11 steps) on 16 vCPUs (AMD EPYC).", "PBEsol+U single point with band energies, 3 runs (32 atoms, 120 k-points, spin-polarised): from 24 s (bands at 10 k-points) to 61 s (bands at 132 k-points) on 16 vCPUs (AMD EPYC), summing to 2.1 min.", "PBEsol+U DFPT permittivity and Born charges with their ground state (32 atoms, 120 k-points, further k-points of its own for the field's response, spin-polarised): 3.4 min on 16 vCPUs (AMD EPYC).", "phonopy, phonon spectrum and thermal properties from given force constants (32 atoms): 9 s on 4 vCPUs (AMD EPYC).", "phonopy, phonon density of states from given force constants (32 atoms): 5 s on 4 vCPUs (AMD EPYC).", "phonopy, phonon dispersion from given force constants (32 atoms): 2 s on 4 vCPUs (AMD EPYC).", "Together these used 344 vCPU-hours."]}}